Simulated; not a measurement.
{"formula": "MgZn7Se8", "space_group": "F-43m", "property": "a dopant's or impurity's charge states, levels and formation energy", "of": {"defect": "Li on Zn's site", "site": ["Zn", "4b", 0.5, 0.5, 0.5]}, "series": ["Guests on Zn's site in MgZn7Se8 (F-43m)", "Li on Zn's site in different crystals"], "results": {"r²SCAN": {"method": {"name": "r²SCAN supercell at one k-point, searched from several starting structures in PBEsol, corrected for its size, and set against HSE06's band edges, with the energies of the states that are stable or nearly so from a larger supercell of 128 atoms", "program": "VASP 6.6.1 for the supercells and the alignment of the band edges, and our DFT code for the host's permittivities, gap in HSE06 and competing phases, with our own scripts for the search, the relaxations and the size correction", "known_error": "As it's run here, 23 levels of single acceptors were 0.20 eV from measured ones on average, or 48% of their mean depth, and mostly too deep. It gave no value for 1 more, which may be the harder ones. The tests of the method as it's run here weren't blind: the calculation, and our rules for which values count, were refined after results on those cases had been seen, though nothing was fitted to them. With earlier builds and no larger supercell, a blind test missed our pass mark on 15 acceptors, whose depths were 0.20 eV from measured ones on average (75% of the mean depth), and mostly too large. Formation energies were checked only for 8 interstitial 3d metals in Si, and were 0.43 eV (16%) from measured ones on average, and mostly too low.", "formation_energies": "They are VASP's, all raised by 0.02 eV, which is our DFT code's difference from it on single points at a charge of −1, each with its own elements. That is because VASP's PAW files here are lighter."}, "values": {"host_band_gap_in_HSE06_eV": 2.5, "stable_charges": [0, -1], "transition_levels": [{"charges": "0/-1", "rests_on": "a hydrogen-like model with r²SCAN's band mass", "above_valence_band_eV": 0.13, "below_conduction_band_eV": 2.37, "kind": "shallow acceptor"}], "formation_energy_with_fermi_level_at_valence_band_top_eV": {"+1": 1.23, "0": 1.16, "-1": 1.28}, "formation_energy_with_fermi_level_in_mid_gap_eV": 0.04, "growth_for_these_energies": {"favours_the_defect": "most", "chemical_potentials_from_elements_at_0_K_eV": {"Li": -2.13, "Zn": -1.67}, "in_equilibrium_with": ["the phases into which the crystal would decompose, in its place", "solid ZnSe from the Materials Project", "solid MgSe₂ from the Materials Project", "solid Li₂Se from the Materials Project", "solid MgSe from the Materials Project"]}}, "bader_charges": {"method": "Bader's partition of r²SCAN's density in our DFT code, on VASP's structures and spins, in units of e. They are usually much smaller than formal charges.", "by_the_cell's_charge": {"−1": {"guest": 0.87, "atom_that_it_replaces": 0.84, "nearest_neighbours": [{"element": "Se", "count": 4, "mean_charge": -0.95, "in_the_perfect_crystal": -0.84}]}}}, "second_code": {"method": "Our DFT code repeated the stable states in r²SCAN as single points on VASP's structures and spins, with its own PAW files and its own energies of the elements. It then searched each for a lower electronic state, with the spin free and the atoms held. The structures, the band edges, any change in a larger supercell and any hydrogen-like estimate are taken from the first calculation, so those aren't checked.", "formation_energy_from_the_elements_in_mid_gap": {"VASP_eV": -0.44, "dft_eV": -0.42, "difference_as_percent": 4.5}, "search_by_charge": {"−1": "It found no state more than 0.05 eV lower."}}}, "HSE06": {"method": {"name": "HSE06 supercell at one k-point, with the atoms relaxed from where r²SCAN left them after a search in PBEsol, and corrected for its size, with r²SCAN's changes of energy in a larger supercell of 128 atoms", "program": "Our DFT code, after the semilocal runs in VASP 6.6.1, with our own scripts for the search, the relaxations and the size correction", "known_error": "As it's run here, 22 levels of single acceptors were 0.12 eV from measured ones on average, or 29% of their mean depth. It gave no value for 2 more, which may be the harder ones. The tests of the method as it's run here weren't blind: the calculation, and our rules for which values count, were refined after results on those cases had been seen, though nothing was fitted to them."}, "values": {"host_band_gap_eV": 2.5, "stable_charges": [1, 0, -1], "transition_levels": [{"charges": "+1/0", "above_valence_band_eV": 0.09, "below_conduction_band_eV": 2.41}, {"charges": "0/-1", "rests_on": "a hydrogen-like model with r²SCAN's band mass", "above_valence_band_eV": 0.13, "below_conduction_band_eV": 2.37, "kind": "shallow acceptor"}]}}, "DD-RSH-CAM": {"method": {"name": "DD-RSH-CAM supercell at one k-point, with the atoms relaxed from where r²SCAN left them after a search in PBEsol, and corrected for its size, with r²SCAN's changes of energy in a larger supercell of 128 atoms", "program": "Our DFT code, after the semilocal runs in VASP 6.6.1, with our own scripts for the search, the relaxations and the size correction", "known_error": "As it's run here, 20 levels of single acceptors were 0.53 eV from measured ones on average, or 122% of their mean depth, and mostly too deep. We count that as a miss. It gave no value for 4 more, which may be the harder ones. The tests of the method as it's run here weren't blind: the calculation, and our rules for which values count, were refined after results on those cases had been seen, though nothing was fitted to them."}, "values": {"host_band_gap_eV": 3.2, "stable_charges": [1, -1], "further_charges_may_be_stable": true, "transition_levels": [{"charges": "+1/-1", "above_valence_band_eV": 0.39, "below_conduction_band_eV": 2.81}]}}}, "agreement": "The functionals r²SCAN, HSE06 and DD-RSH-CAM agree that this defect can turn negative (an acceptor level), but not on whether it can also turn positive (a donor level): in r²SCAN it is stable at a charge of 0 and −1; in HSE06 at +1, 0 and −1; in DD-RSH-CAM at +1 and −1. A level counts here however deep it is, and needn't dope the crystal. Further charges may be stable in DD-RSH-CAM. The one level that can be compared is (0/−1): r²SCAN and HSE06 make it shallow by the same hydrogen-like model, and differ by under 1% of the gap. These results aren't independent: the hybrids start from r²SCAN's structures and spins, or from each other's, and try no other charge, and r²SCAN takes HSE06's band edges.", "formation_energy_from_the_elements_in_mid_gap": {"about": "The guest comes from its element at 0 K, and any atom that it replaces returns to its own, so no compound limits their chemical potentials. The Fermi level is in the middle of HSE06's gap, and each method has its own lowest charge there. The elements have r²SCAN's structures and magnetic orders in each method, but for weak moments and moves worth under 0.05 eV, and any change that r²SCAN found in a larger supercell is added in each. Unless it's noted otherwise, the r²SCAN and rev-vdW-DF2 values are VASP's, shifted by our DFT code's difference from it on single points in r²SCAN. The HSE06 value comes from the same code and supercells as its levels, with no dispersion forces. The rev-vdW-DF2 value comes from single points in VASP on r²SCAN's structures and spins, at each charge within 0.5 eV of the lowest in r²SCAN. HSE06's and rev-vdW-DF2's formation energies haven't been checked against measurements.", "r²SCAN": {"program": "VASP, shifted towards our DFT code", "charge": -1, "energy_eV": -0.42}, "HSE06": {"program": "our DFT code", "charge": -1, "energy_eV": -0.23, "by_charge_with_fermi_level_at_valence_band_top_eV": {"−1": 1.02}}, "rev-vdW-DF2": {"program": "VASP, shifted towards our DFT code", "charge": -1, "energy_eV": -0.43}, "agreement": {"on_the_sign": "they agree", "spread_eV": 0.2, "spread_as_percent_of_the_mean_size": 56}}, "explaining_quantities": {"about": "These are for the first supercell, and the charges that came out stable, except those whose energy is only an estimate. Each functional relaxes from the last one's structure, and stops once it's predicted to gain under 8 meV more (16 in r²SCAN, after its first step), so distances may be a few hundredths of an Å off its own minimum, or still the last one's. One k-point can split bonds that should be equal, by as much as 6% for a soft centre in a narrow gap, and so a splitting of that size doesn't show a real distortion. A guest's move off its site may be false too. Orbitals are Kohn–Sham ones at the supercell's one k-point, which misses the band edges, and count from that functional's own valence-band top with no correction for the cell's charge, so they aren't transition levels. The nearest atoms needn't all be bonded.", "host_band_edges_on_r²SCAN's_structure_with_the_mean_potentials_aligned": {"r²SCAN": {"valence_band_top_eV": 0.0, "conduction_band_bottom_eV": 1.95}, "HSE06": {"valence_band_top_eV": -0.34, "conduction_band_bottom_eV": 2.16}}, "host_static_permittivity_in_r²SCAN_principal_values": [9.2, 9.2, 9.2], "r²SCAN": {"moments_and_shares": "within VASP's atomic spheres", "nearest_atoms_of_the_replaced_atom_Å": {"Se": [2.47, 2.47, 2.47, 2.47]}, "by_charge": {"-1": {"no_atom_moved_in_this_functional": true, "nearest_atoms_Å": {"Se": [2.5, 2.5, 2.5, 2.51]}, "guest_off_its_site_Å": 0.02, "largest_move_of_a_host_atom_Å": 0.05, "the_cell's_moment_μB": 0, "highest_filled_orbital": {"eV": -0.03, "percent_on_the_guest": 0}, "lowest_empty_orbital": {"eV": 2.9, "percent_on_the_guest": 0}}}}, "HSE06": {"moments_and_shares": "Hirshfeld's and Voronoi's, in our DFT code", "nearest_atoms_of_the_replaced_atom_Å": {"Se": [2.47, 2.47, 2.47, 2.47]}, "by_charge": {"+1": {"nearest_atoms_Å": {"Se": [2.38, 2.38, 2.51, 2.53]}, "guest_off_its_site_Å": 0.48, "largest_move_of_a_host_atom_Å": 0.88, "the_cell's_moment_μB": 0, "highest_filled_orbital": {"eV": -0.18, "percent_on_the_guest": 1}, "lowest_empty_orbital": {"eV": 2.51, "percent_on_the_guest": 1}}, "-1": {"nearest_atoms_Å": {"Se": [2.48, 2.48, 2.48, 2.49]}, "guest_off_its_site_Å": 0.02, "largest_move_of_a_host_atom_Å": 0.05, "the_cell's_moment_μB": 0, "highest_filled_orbital": {"eV": -0.05, "percent_on_the_guest": 1}, "lowest_empty_orbital": {"eV": 3.47, "percent_on_the_guest": 1}}}}, "DD-RSH-CAM": {"moments_and_shares": "Hirshfeld's and Voronoi's, in our DFT code", "nearest_atoms_of_the_replaced_atom_Å": {"Se": [2.47, 2.47, 2.47, 2.47]}, "by_charge": {"+1": {"nearest_atoms_Å": {"Se": [2.35, 2.35, 2.48, 2.5]}, "guest_off_its_site_Å": 0.51, "largest_move_of_a_host_atom_Å": 0.85, "the_cell's_moment_μB": 0, "highest_filled_orbital": {"eV": -0.18, "percent_on_the_guest": 1}, "lowest_empty_orbital": {"eV": 2.92, "percent_on_the_guest": 1}}, "-1": {"nearest_atoms_Å": {"Se": [2.46, 2.46, 2.46, 2.47]}, "guest_off_its_site_Å": 0.02, "largest_move_of_a_host_atom_Å": 0.05, "the_cell's_moment_μB": 0, "highest_filled_orbital": {"eV": -0.04, "percent_on_the_guest": 1}, "lowest_empty_orbital": {"eV": 4.16, "percent_on_the_guest": 1}}}}}, "structure": {"host": {"relaxed_in": "r²SCAN", "relaxed_by": "our DFT code", "cell": {"a": 11.404}, "sites": [["Mg", "4a", 0, 0, 0], ["Zn", "4b", 0.5, 0.5, 0.5], ["Zn", "24g", 0.0001, 0.25, 0.25], ["Se", "16e", 0.128, 0.128, 0.128], ["Se", "16e", 0.6251, 0.6251, 0.6251]], "starting_structure": "an ordered model of a disordered alloy, made by putting other elements into a structure from the Materials Project or the Crystallography Open Database and relaxing it with the learned potential PET-OMat"}, "defect_in_r²SCAN": {"supercell_vectors_Å": [[0.0, 11.404, 0.0], [-11.404, 0.0, 0.0], [0.0, 0.0, 11.404]], "the_16_nearest_atoms_from_the_guest_by_charge_Å": {"-1": [["Se", -1.47, 1.43, -1.43], ["Se", 1.44, -1.47, -1.43], ["Se", 1.44, 1.43, 1.47], ["Se", -1.44, -1.45, 1.45], ["Zn", -0.05, 2.83, -2.82], ["Zn", 2.83, 2.82, 0.06], ["Zn", 2.83, -0.05, -2.83], ["Zn", 0.02, -2.86, -2.83], ["Zn", 0.02, 2.82, 2.86], ["Zn", -2.86, 0.01, -2.83], ["Zn", -2.86, 2.83, -0.02], ["Zn", 2.84, -2.86, -0.02], ["Zn", 2.84, 0.01, 2.86], ["Zn", -2.85, -0.05, 2.85], ["Zn", -2.84, -2.86, 0.05], ["Zn", -0.04, -2.85, 2.86]]}}}, "notes": {"on all the methods": ["Charges from +1 to −1 were calculated, in a supercell of 64 atoms whose images lie 11.4 Å apart. There, at one mean-value k-point, away from Γ, VASP relaxed 39 defect structures with PBEsol, and then, with r²SCAN, the best at each charge that the defect held. A relaxation stops, often at its first step in the second functional, once it is predicted to gain under 4 meV more in the first or 8 meV in the second (16 after its first step), and that gain is counted. One that runs out of steps may have up to 50 meV left. The size correction (after Kumagai and Oba) uses a static permittivity of 9.2. Of the structures in PBEsol, 16 began from random distortions on the reported site, at charges of +1 and −1, and twelve of these came to no usable end. Where PBEsol left other forms near the best there, the lowest few were relaxed in r²SCAN too. Last, two in PBEsol began from the best structure of a nearby charge. That stage found no clearly lower state that is counted. Each of two sites of Zn had its own search through the charges. The numbers here are for the site Zn1, on which the defect costs least in r²SCAN, to within 0.05 eV, at a charge of −1.", "The levels on the other site are only for information, and are from r²SCAN's energies in the first supercell, counted from HSE06's valence-band top. On Zn2 it costs 0.04 eV more in mid-gap, and has (0/−1) shallow, about 0.13 eV from the valence-band top by a hydrogen-like model.", "Only the nearest neighbours are listed, so longer bonds may be left out.", "An element's sites are numbered in the order in which the structure lists them.", "Every value leaves out spin–orbit coupling, which in r²SCAN narrows the host's gap by 0.12 eV (6%).", "The host was relaxed with its symmetry kept. On a coarser k-mesh that both codes took, VASP's gap with the supercell's PAW files differs from our DFT code's in HSE06 by −0.019 eV (−0.7%), and in DD-RSH-CAM by −0.023 eV (−0.7%).", "DD-RSH-CAM's share of exact exchange comes from the electronic permittivity in r²SCAN, and wasn't made self-consistent. Fitted to the screening in the random-phase approximation on r²SCAN's bands, its inverse range is 1.22 Å⁻¹.", "The search can still miss a lower structure. In 91 settled defects of a random sample, twelve further random starting structures at each charge that they held lowered the least energy at some Fermi level by over 0.1 eV in 11, in r²SCAN's first supercell. The median of those falls was 0.4 eV (17% of the gap), and the largest 1.9 eV. Counting unstable charges too, 27 of 424 states fell by over 0.1 eV. This record's values include no such further random structures.", "To scale any error here, 0.1 eV is 4% of this crystal's gap in HSE06. The tests and other runs of ours that the methods' notes cite mostly used earlier builds of the programs."], "on r²SCAN": ["Aligned by the mean electrostatic potential, HSE06's valence-band top lies 0.34 eV below r²SCAN's, and its conduction-band bottom 0.20 eV above r²SCAN's, whose gap is 1.95 eV with the supercell's settings. Unless it is said below, a deep level stays put while those edges move, so its depth changes by that edge's shift.", "With r²SCAN, VASP also relaxed the states that are stable or nearly so in a larger supercell, of 128 atoms whose images lie 16.1 Å apart, and corrected them likewise. That changed their energies by +0.04 eV at +1 and +0.01 eV at −1. The results include those changes, while the structures are the first cell's. Any other charge takes the change of the nearest one that was repeated. Counting from the valence-band top, the first cell alone gave (0/−1) shallow, about 0.13 eV from the valence-band top by a hydrogen-like model.", "The level (0/−1) is shallow: no deeper state of its hole was found by a search that began in PBEsol, and a hydrogen-like model with a calculated band mass of 0.8 free-electron masses binds it by roughly 0.13 eV. No positive state was found to be stable in the gap (though +1 misses by only 0.08 eV).", "At a charge of −1, it has 4 Se at 2.50 Å, where Zn had 4 Se at 2.47 Å.", "At a charge of +1 it or the atoms near it can rearrange, but the best such structure that was found misses being stable by 0.08 eV where it comes nearest: it has 4 Se at 2.40 to 2.55 Å, where Zn had 4 Se at 2.47 Å, and lies 0.5 Å off the site, and 2 Se atoms have moved 0.9 Å off their sites, and two Se have formed a bond of 2.45 Å.", "These energies put the crystal 8 meV per atom above its competing phases of other formulas, which is within the functional's error, so it is taken as level with them, which narrows the chemical potentials' range or fixes them.", "With the Fermi level less than 1.21 eV below the conduction-band bottom its energy is below zero, so it would form until it had pushed the Fermi level back.", "HSE06 often makes so wide a gap too narrow, by a few tenths of an eV or, in the widest, by over 2 eV, so levels may lie further from one edge or both than is given, and one just inside the true gap may be missed. The edges' error also passes into the formation energies of charged states, and of those with a shallow or localised carrier.", "The chemical potentials rest on energies at 0 K in r²SCAN, by our DFT code, of the elements, the host and any competing phases, each relaxed within its symmetry and searched for lower magnetic states in small cells. Those phases were picked from lists of known and predicted crystals by earlier calculations and learned potentials' estimates, so one may have been missed. Unmeasured cells that seem to be only the host with a little of the guest weren't counted."], "on HSE06": ["Our DFT code then relaxed the perfect cell and three of the defect's structures in HSE06, on the same lattice. The perfect cell's atoms hardly moved. The valence-band top and the gap of 2.50 eV are HSE06's by our DFT code for the crystal's own cell, whose atoms were relaxed likewise, but on a k-mesh and with its symmetry kept. That hardly changed the gap.", "At each structure's end our DFT code searched for a lower electronic state, with the net spin free. The atoms were held in that search, so it can miss a state that is lower only once they have moved. For the states that count it found none more than 0.03 eV lower.", "With r²SCAN, VASP also relaxed the states that are stable or nearly so in a larger supercell, of 128 atoms whose images lie 16.1 Å apart, and corrected them likewise. That changed their energies by +0.04 eV at +1 and +0.01 eV at −1. HSE06 wasn't run in that cell, and its energies at those charges are given the same changes. Any other charge takes the change of the nearest one that was repeated.", "As the Fermi level rises through the gap, the defect's charge goes from +1 to 0, then −1. (+1/0) lies 0.09 eV above the valence-band top and 2.41 eV below the conduction-band bottom. (0/−1) is shallow: no deeper state of its hole was found, and a hydrogen-like model with a calculated band mass of 0.8 free-electron masses binds it by roughly 0.13 eV.", "Counting from the valence-band top, the study from r²SCAN's energies, in the same gap, has (0/−1) shallow, about 0.13 eV from the valence-band top by a hydrogen-like model.", "At a charge of −1, it has 4 Se at 2.49 Å, where Zn had 4 Se at 2.47 Å. At a charge of +1, it has 4 Se at 2.38 to 2.53 Å, where Zn had 4 Se at 2.47 Å, and lies 0.5 Å off the site, and 2 Se atoms have moved 0.9 Å off their sites, and two Se have formed a bond of 2.39 Å.", "In HSE06 some of the charge is in a band at a charge of 0, so that state is left out.", "The defect's own relaxation in HSE06 gained 0.02 eV at +1 and 0.01 eV at −1.", "These further numbers aren't settled. A state at a charge of 0 isn't counted, since some of the charge is in a band. If it is counted, then by HSE06's own states, at +1, 0 and −1, (+1/0) lies 0.06 eV above the valence-band top, and (0/−1) lies 0.15 eV above the valence-band top. The energy of so spread a hole depends on the cell. At its one k-point, the perfect crystal's highest filled level lies 0.13 eV below the valence-band top, and the hole gains up to 0.09 eV by exchange with itself.", "A shallow level's depth isn't the hybrid's own, since the model takes the mass and permittivity that the study in r²SCAN used. The level (+1/0) lies so near the valence-band top that the charge +1 may not be stable. HSE06 often makes so wide a gap too narrow, by a few tenths of an eV or, in the widest, by over 2 eV, so levels may lie further from one edge or both than is given, and one just inside the true gap may be missed.", "This Li has no valence electron left to give once the defect's charge is −1, so at +1 the further holes are on the host's atoms."], "on DD-RSH-CAM": ["Our DFT code then relaxed the perfect cell and three of the defect's structures in DD-RSH-CAM, on the same lattice. The perfect cell's atoms moved by up to 0.01 Å, which gained 0.02 eV, and the defect's structures were given the same moves beforehand. The valence-band top and the gap of 3.20 eV are DD-RSH-CAM's by our DFT code for the crystal's own cell, whose atoms were relaxed likewise, but on a k-mesh and with its symmetry kept. That hardly changed the gap. DD-RSH-CAM's share of exact exchange falls from 100% at short range to 16% at long range, which is the inverse of the crystal's electronic permittivity, and is half way between at 0.4 Å.", "At each structure's end our DFT code searched for a lower electronic state, with the net spin free. The atoms were held in that search, so it can miss a state that is lower only once they have moved. For the states that count it found none more than 0.03 eV lower.", "With r²SCAN, VASP also relaxed the states that are stable or nearly so in a larger supercell, of 128 atoms whose images lie 16.1 Å apart, and corrected them likewise. That changed their energies by +0.04 eV at +1 and +0.01 eV at −1. DD-RSH-CAM wasn't run in that cell, and its energies at those charges are given the same changes. Any other charge takes the change of the nearest one that was repeated.", "As the Fermi level rises through the gap, the defect's charge goes from +1 to −1. (+1/−1) lies 0.39 eV above the valence-band top and 2.81 eV below the conduction-band bottom. It takes more than one electron at once (negative U), and there the charge 0 lies 0.26 eV higher by a hydrogen-like estimate.", "Counting from the valence-band top, the study from r²SCAN's energies, in HSE06's gap of 2.5 eV, has (0/−1) shallow, about 0.13 eV from the valence-band top by a hydrogen-like model.", "At a charge of −1, it has 4 Se at 2.46 Å, where Zn had 4 Se at 2.47 Å. At a charge of +1, it has 4 Se at 2.35 to 2.50 Å, where Zn had 4 Se at 2.47 Å, and lies 0.5 Å off the site, and 2 Se atoms have moved 0.9 Å off their sites, and two Se have formed a bond of 2.40 Å.", "In DD-RSH-CAM some of the charge is in a band at a charge of 0, so that state is left out.", "The defect's own relaxation in DD-RSH-CAM gained 0.05 eV at +1 and 0.02 eV at −1.", "A charge of 0 came out stable in r²SCAN, and here its energy is only an estimate, so the level that skips it may be false.", "This Li has no valence electron left to give once the defect's charge is −1, so at +1 the further holes are on the host's atoms."]}, "run_times": ["HSE06 single point, with a search for lower states, in our DFT code (64 atoms): 294 s on 8 vCPUs (Intel Xeon).", "HSE06 relaxation, with a search for lower states, in our DFT code, 4 runs (64 atoms): 229 to 449 s each on 8 vCPUs (AMD EPYC, Intel Xeon).", "HSE06 band edges of the host in our DFT code (16 atoms): 20 s on 16 vCPUs (AMD EPYC).", "HSE06 relaxation of the host's own cell in our DFT code (16 atoms): 105 s on 8 vCPUs (Intel Xeon).", "HSE06 band edges of the host in our DFT code (16 atoms): 64 s on 8 vCPUs (AMD EPYC).", "DD-RSH-CAM single point, with a search for lower states, in our DFT code (64 atoms): 795 s on 8 vCPUs (Intel Xeon).", "DD-RSH-CAM relaxation, with a search for lower states, in our DFT code, 4 runs (64 atoms): 368 to 1,632 s each on 8 vCPUs (AMD EPYC, Intel Xeon).", "DD-RSH-CAM band edges of the host in our DFT code (16 atoms): 48 s on 16 vCPUs (AMD EPYC).", "DD-RSH-CAM relaxation of the host's own cell in our DFT code (16 atoms): 224 s on 8 vCPUs (Intel Xeon).", "DD-RSH-CAM band edges of the host in our DFT code (16 atoms): 260 s on 8 vCPUs (Intel Xeon).", "HSE06 single point of a reference in our DFT code, 2 runs (1 to 2 atoms): 7 to 15 s each on 8 vCPUs (AMD EPYC).", "r²SCAN single point, with a search for lower states, in our DFT code, 2 runs (64 atoms): 67 to 126 s each on 8 vCPUs (AMD EPYC, Intel Xeon).", "r²SCAN single point of a reference in our DFT code, 2 runs (1 to 2 atoms): 2 to 4 s each on 8 vCPUs (AMD EPYC)."]}